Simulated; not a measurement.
{"series": "dissociative adsorption, as the face changes (reaction: Ge₂H₆(g) → GeH₃* + GeH₃*; crystal: Si; cover of the other sites: H; site's atoms: Ge and Ge)", "what_changes": "the face", "about": "These values are gathered from the members' own records, and the series may have further members that aren't given here. A pair of members is compared in the methods that have both. The methods disagree on it if two put it in opposite orders, each by more than any stated margin, and it's otherwise too close to tell if one is within that margin. Signs are counted likewise. A percentage is null where the mean size is within the margin. Agreement between methods doesn't show that they're right.", "quantities": [{"quantity": "the barrier from the lowest earlier minimum on the surface to the saddle, in eV", "methods_and_checks": [{"for": ["(001)-2×1 with rebonded SB steps, at two neighbouring rebonded atoms at a step's foot (bare Ge and bare Ge)", "(001)-2×1, at the two atoms of one dimer (bare Ge and bare Ge)"], "about": "Plane-wave PAW DFT on slabs in the DFT code, with no zero-point terms. A learned potential proposed the structures, r²SCAN+rVV10 converged them, and any other method is a single point on those. This sort of step missed our check against measurements. Against 3 measured activation energies of hydrides' and HCl's sticking on Si(001) and Ge(001), with zero-point terms added and the lowest of our mechanisms for each, r²SCAN+rVV10 was off by 0.33 eV on average (98% of their mean size), and too low in each. On the same structures the error was 0.26 eV (77%) in HSE06-D3(BJ), 0.21 eV (62%) in rev-vdW-DF2, 0.19 eV (57%) in RPBE. An apparent activation energy of sticking is only a rough measure of the saddle's energy from the gas. RPBE has no dispersion term, so can put a state that dispersion binds, as it does a large adsorbed molecule, far too high. The methods' agreement is therefore also counted without it."}, {"for": ["(110), at two bonded surface atoms (bare Ge and bare Ge)"], "about": "Plane-wave PAW DFT on slabs in the DFT code, with no zero-point terms. A learned potential proposed the structures, r²SCAN+rVV10 converged them, and any other method is a single point on those. This sort of step missed our check against measurements. Against 3 measured activation energies of hydrides' and HCl's sticking on Si(001) and Ge(001), with zero-point terms added and the lowest of our mechanisms for each, r²SCAN+rVV10 was off by 0.33 eV on average (98% of their mean size), and too low in each. On the same structures the error was 0.26 eV (77%) in HSE06-D3(BJ), 0.21 eV (62%) in rev-vdW-DF2, 0.19 eV (57%) in RPBE. An apparent activation energy of sticking is only a rough measure of the saddle's energy from the gas. RPBE has no dispersion term, so can put a state that dispersion binds, as it does a large adsorbed molecule, far too high. The methods' agreement is therefore also counted without it. A value “on a cluster” is a hybrid's on the slab, corrected to the named method on a cluster that is cut from it, and so isn't independent of that hybrid's."}], "members": [{"member": "(001)-2×1 with rebonded SB steps, at two neighbouring rebonded atoms at a step's foot (bare Ge and bare Ge)", "r²SCAN+rVV10": 0.5, "HSE06-D3(BJ)": 0.53, "rev-vdW-DF2": 0.51, "RPBE": 0.67}, {"member": "(001)-2×1, at the two atoms of one dimer (bare Ge and bare Ge)", "r²SCAN+rVV10": 0.55, "HSE06-D3(BJ)": 0.45, "rev-vdW-DF2": 0.54, "RPBE": 0.86, "ωB97M-V": 0.55}, {"member": "(110), at two bonded surface atoms (bare Ge and bare Ge)", "note": "Its own record lists a doubt.", "r²SCAN+rVV10": 0.75, "CCSD(T) on a cluster": 0.86, "HSE06-D3(BJ)": 0.75, "rev-vdW-DF2": 0.74, "RPBE": 0.84, "ωB97M-V on a cluster": 0.89}], "agreement": {"margin": 0.03, "all methods but RPBE and CCSD(T) on a cluster and ωB97M-V on a cluster": {"on_each_member's_sign": {"agree": 3, "disagree": 0}, "on_each_pair's_order": {"agree": 2, "disagree": 1}}, "all methods": {"on_each_member's_sign": {"agree": 3, "disagree": 0}, "on_each_pair's_order": {"agree": 1, "disagree": 1, "too_close_to_tell": 1}}, "HSE06-D3(BJ) against r²SCAN+rVV10": {"on_each_member's_sign": {"agree": 3, "disagree": 0}, "on_each_pair's_order": {"agree": 2, "disagree": 1}, "mean_difference": -0.0233, "mean_absolute_difference_as_percent_of_the_mean_size": 7.2, "mean_absolute_difference_in_changes_between_members_as_percent_of_their_mean_size": 52.0}, "rev-vdW-DF2 against r²SCAN+rVV10": {"on_each_member's_sign": {"agree": 3, "disagree": 0}, "on_each_pair's_order": {"agree": 2, "disagree": 0, "too_close_to_tell": 1}, "mean_difference": -0.00333, "mean_absolute_difference_as_percent_of_the_mean_size": 1.7, "mean_absolute_difference_in_changes_between_members_as_percent_of_their_mean_size": 8.0}, "RPBE against r²SCAN+rVV10": {"on_each_member's_sign": {"agree": 3, "disagree": 0}, "on_each_pair's_order": {"agree": 2, "disagree": 0, "too_close_to_tell": 1}, "mean_difference": 0.19, "mean_absolute_difference_as_percent_of_the_mean_size": 31.7, "mean_absolute_difference_in_changes_between_members_as_percent_of_their_mean_size": 88.0}}}, {"quantity": "the largest rise on the whole way from the reactants to the products, any desorption included, in eV", "methods_and_checks": [{"for": ["(001)-2×1 with rebonded SB steps, at two neighbouring rebonded atoms at a step's foot (bare Ge and bare Ge)", "(001)-2×1, at the two atoms of one dimer (bare Ge and bare Ge)"], "about": "Plane-wave PAW DFT on slabs in the DFT code, with no zero-point terms. A learned potential proposed the structures, r²SCAN+rVV10 converged them, and any other method is a single point on those. This sort of step missed our check against measurements. Against 3 measured activation energies of hydrides' and HCl's sticking on Si(001) and Ge(001), with zero-point terms added and the lowest of our mechanisms for each, r²SCAN+rVV10 was off by 0.33 eV on average (98% of their mean size), and too low in each. On the same structures the error was 0.26 eV (77%) in HSE06-D3(BJ), 0.21 eV (62%) in rev-vdW-DF2, 0.19 eV (57%) in RPBE. An apparent activation energy of sticking is only a rough measure of the saddle's energy from the gas. RPBE has no dispersion term, so can put a state that dispersion binds, as it does a large adsorbed molecule, far too high. The methods' agreement is therefore also counted without it."}, {"for": ["(110), at two bonded surface atoms (bare Ge and bare Ge)"], "about": "Plane-wave PAW DFT on slabs in the DFT code, with no zero-point terms. A learned potential proposed the structures, r²SCAN+rVV10 converged them, and any other method is a single point on those. This sort of step missed our check against measurements. Against 3 measured activation energies of hydrides' and HCl's sticking on Si(001) and Ge(001), with zero-point terms added and the lowest of our mechanisms for each, r²SCAN+rVV10 was off by 0.33 eV on average (98% of their mean size), and too low in each. On the same structures the error was 0.26 eV (77%) in HSE06-D3(BJ), 0.21 eV (62%) in rev-vdW-DF2, 0.19 eV (57%) in RPBE. An apparent activation energy of sticking is only a rough measure of the saddle's energy from the gas. RPBE has no dispersion term, so can put a state that dispersion binds, as it does a large adsorbed molecule, far too high. The methods' agreement is therefore also counted without it. A value “on a cluster” is a hybrid's on the slab, corrected to the named method on a cluster that is cut from it, and so isn't independent of that hybrid's."}], "members": [{"member": "(001)-2×1 with rebonded SB steps, at two neighbouring rebonded atoms at a step's foot (bare Ge and bare Ge)", "r²SCAN+rVV10": 0.5, "HSE06-D3(BJ)": 0.53, "rev-vdW-DF2": 0.51, "RPBE": 0.67}, {"member": "(001)-2×1, at the two atoms of one dimer (bare Ge and bare Ge)", "r²SCAN+rVV10": 0.55, "HSE06-D3(BJ)": 0.45, "rev-vdW-DF2": 0.54, "RPBE": 1.0, "ωB97M-V": 0.55}, {"member": "(110), at two bonded surface atoms (bare Ge and bare Ge)", "note": "Its own record lists a doubt.", "r²SCAN+rVV10": 0.75, "CCSD(T) on a cluster": 0.86, "HSE06-D3(BJ)": 0.75, "rev-vdW-DF2": 0.74, "RPBE": 1.06, "ωB97M-V on a cluster": 0.89}], "agreement": {"margin": 0.03, "all methods but RPBE and CCSD(T) on a cluster and ωB97M-V on a cluster": {"on_each_member's_sign": {"agree": 3, "disagree": 0}, "on_each_pair's_order": {"agree": 2, "disagree": 1}}, "all methods": {"on_each_member's_sign": {"agree": 3, "disagree": 0}, "on_each_pair's_order": {"agree": 2, "disagree": 1}}, "HSE06-D3(BJ) against r²SCAN+rVV10": {"on_each_member's_sign": {"agree": 3, "disagree": 0}, "on_each_pair's_order": {"agree": 2, "disagree": 1}, "mean_difference": -0.0233, "mean_absolute_difference_as_percent_of_the_mean_size": 7.2, "mean_absolute_difference_in_changes_between_members_as_percent_of_their_mean_size": 52.0}, "rev-vdW-DF2 against r²SCAN+rVV10": {"on_each_member's_sign": {"agree": 3, "disagree": 0}, "on_each_pair's_order": {"agree": 2, "disagree": 0, "too_close_to_tell": 1}, "mean_difference": -0.00333, "mean_absolute_difference_as_percent_of_the_mean_size": 1.7, "mean_absolute_difference_in_changes_between_members_as_percent_of_their_mean_size": 8.0}, "RPBE against r²SCAN+rVV10": {"on_each_member's_sign": {"agree": 3, "disagree": 0}, "on_each_pair's_order": {"agree": 3, "disagree": 0}, "mean_difference": 0.31, "mean_absolute_difference_as_percent_of_the_mean_size": 51.7, "mean_absolute_difference_in_changes_between_members_as_percent_of_their_mean_size": 112.0}}}, {"quantity": "the saddle's energy from the gas, in eV", "methods_and_checks": [{"for": ["(001)-2×1 with rebonded SB steps, at two neighbouring rebonded atoms at a step's foot (bare Ge and bare Ge)", "(001)-2×1, at the two atoms of one dimer (bare Ge and bare Ge)"], "about": "Plane-wave PAW DFT on slabs in the DFT code, with no zero-point terms. A learned potential proposed the structures, r²SCAN+rVV10 converged them, and any other method is a single point on those. This sort of step missed our check against measurements. Against 3 measured activation energies of hydrides' and HCl's sticking on Si(001) and Ge(001), with zero-point terms added and the lowest of our mechanisms for each, r²SCAN+rVV10 was off by 0.33 eV on average (98% of their mean size), and too low in each. On the same structures the error was 0.26 eV (77%) in HSE06-D3(BJ), 0.21 eV (62%) in rev-vdW-DF2, 0.19 eV (57%) in RPBE. An apparent activation energy of sticking is only a rough measure of the saddle's energy from the gas. RPBE has no dispersion term, so can put a state that dispersion binds, as it does a large adsorbed molecule, far too high. The methods' agreement is therefore also counted without it."}, {"for": ["(110), at two bonded surface atoms (bare Ge and bare Ge)"], "about": "Plane-wave PAW DFT on slabs in the DFT code, with no zero-point terms. A learned potential proposed the structures, r²SCAN+rVV10 converged them, and any other method is a single point on those. This sort of step missed our check against measurements. Against 3 measured activation energies of hydrides' and HCl's sticking on Si(001) and Ge(001), with zero-point terms added and the lowest of our mechanisms for each, r²SCAN+rVV10 was off by 0.33 eV on average (98% of their mean size), and too low in each. On the same structures the error was 0.26 eV (77%) in HSE06-D3(BJ), 0.21 eV (62%) in rev-vdW-DF2, 0.19 eV (57%) in RPBE. An apparent activation energy of sticking is only a rough measure of the saddle's energy from the gas. RPBE has no dispersion term, so can put a state that dispersion binds, as it does a large adsorbed molecule, far too high. The methods' agreement is therefore also counted without it. A value “on a cluster” is a hybrid's on the slab, corrected to the named method on a cluster that is cut from it, and so isn't independent of that hybrid's."}], "members": [{"member": "(001)-2×1 with rebonded SB steps, at two neighbouring rebonded atoms at a step's foot (bare Ge and bare Ge)", "r²SCAN+rVV10": -0.01, "HSE06-D3(BJ)": -0.18, "rev-vdW-DF2": -0.15, "RPBE": 0.69}, {"member": "(001)-2×1, at the two atoms of one dimer (bare Ge and bare Ge)", "r²SCAN+rVV10": 0.05, "HSE06-D3(BJ)": -0.21, "rev-vdW-DF2": 0.07, "RPBE": 1.0, "ωB97M-V": -0.03}, {"member": "(110), at two bonded surface atoms (bare Ge and bare Ge)", "note": "Its own record lists a doubt.", "r²SCAN+rVV10": 0.29, "CCSD(T) on a cluster": 0.37, "HSE06-D3(BJ)": 0.13, "rev-vdW-DF2": 0.33, "RPBE": 1.06, "ωB97M-V on a cluster": 0.35}], "agreement": {"margin": 0.03, "all methods but RPBE and CCSD(T) on a cluster and ωB97M-V on a cluster": {"on_each_member's_sign": {"agree": 1, "disagree": 1, "too_close_to_tell": 1}, "on_each_pair's_order": {"agree": 2, "disagree": 0, "too_close_to_tell": 1}}, "all methods": {"on_each_member's_sign": {"agree": 1, "disagree": 2}, "on_each_pair's_order": {"agree": 2, "disagree": 0, "too_close_to_tell": 1}}, "HSE06-D3(BJ) against r²SCAN+rVV10": {"on_each_member's_sign": {"agree": 1, "disagree": 1, "too_close_to_tell": 1}, "on_each_pair's_order": {"agree": 2, "disagree": 0, "too_close_to_tell": 1}, "mean_difference": -0.197, "mean_absolute_difference_as_percent_of_the_mean_size": 168.6, "mean_absolute_difference_in_changes_between_members_as_percent_of_their_mean_size": 33.3}, "rev-vdW-DF2 against r²SCAN+rVV10": {"on_each_member's_sign": {"agree": 2, "disagree": 0, "too_close_to_tell": 1}, "on_each_pair's_order": {"agree": 3, "disagree": 0}, "mean_difference": -0.0267, "mean_absolute_difference_as_percent_of_the_mean_size": 57.1, "mean_absolute_difference_in_changes_between_members_as_percent_of_their_mean_size": 60.0}, "RPBE against r²SCAN+rVV10": {"on_each_member's_sign": {"agree": 2, "disagree": 0, "too_close_to_tell": 1}, "on_each_pair's_order": {"agree": 3, "disagree": 0}, "mean_difference": 0.807, "mean_absolute_difference_as_percent_of_the_mean_size": 691.4, "mean_absolute_difference_in_changes_between_members_as_percent_of_their_mean_size": 83.3}}}, {"quantity": "the adsorption energy, in eV", "methods_and_checks": [{"for": ["(001)-2×1 with rebonded SB steps, at two neighbouring rebonded atoms at a step's foot (bare Ge and bare Ge)", "(001)-2×1, at the two atoms of one dimer (bare Ge and bare Ge)"], "about": "Plane-wave PAW DFT on slabs in the DFT code, with no zero-point terms. A learned potential proposed the structures, r²SCAN+rVV10 converged them, and any other method is a single point on those. This sort of step missed our check against measurements. Against 3 measured activation energies of hydrides' and HCl's sticking on Si(001) and Ge(001), with zero-point terms added and the lowest of our mechanisms for each, r²SCAN+rVV10 was off by 0.33 eV on average (98% of their mean size), and too low in each. On the same structures the error was 0.26 eV (77%) in HSE06-D3(BJ), 0.21 eV (62%) in rev-vdW-DF2, 0.19 eV (57%) in RPBE. An apparent activation energy of sticking is only a rough measure of the saddle's energy from the gas. RPBE has no dispersion term, so can put a state that dispersion binds, as it does a large adsorbed molecule, far too high. The methods' agreement is therefore also counted without it."}, {"for": ["(110), at two bonded surface atoms (bare Ge and bare Ge)"], "about": "Plane-wave PAW DFT on slabs in the DFT code, with no zero-point terms. A learned potential proposed the structures, r²SCAN+rVV10 converged them, and any other method is a single point on those. This sort of step missed our check against measurements. Against 3 measured activation energies of hydrides' and HCl's sticking on Si(001) and Ge(001), with zero-point terms added and the lowest of our mechanisms for each, r²SCAN+rVV10 was off by 0.33 eV on average (98% of their mean size), and too low in each. On the same structures the error was 0.26 eV (77%) in HSE06-D3(BJ), 0.21 eV (62%) in rev-vdW-DF2, 0.19 eV (57%) in RPBE. An apparent activation energy of sticking is only a rough measure of the saddle's energy from the gas. RPBE has no dispersion term, so can put a state that dispersion binds, as it does a large adsorbed molecule, far too high. The methods' agreement is therefore also counted without it. A value “on a cluster” is a hybrid's on the slab, corrected to the named method on a cluster that is cut from it, and so isn't independent of that hybrid's."}], "members": [{"member": "(001)-2×1 with rebonded SB steps, at two neighbouring rebonded atoms at a step's foot (bare Ge and bare Ge)", "r²SCAN+rVV10": -0.51, "HSE06-D3(BJ)": -0.71, "rev-vdW-DF2": -0.67, "RPBE": 0.02}, {"member": "(001)-2×1, at the two atoms of one dimer (bare Ge and bare Ge)", "r²SCAN+rVV10": -0.5, "HSE06-D3(BJ)": -0.66, "rev-vdW-DF2": -0.47, "RPBE": 0.13, "ωB97M-V": -0.58}, {"member": "(110), at two bonded surface atoms (bare Ge and bare Ge)", "note": "Its own record lists a doubt.", "r²SCAN+rVV10": -0.46, "CCSD(T) on a cluster": -0.49, "HSE06-D3(BJ)": -0.62, "rev-vdW-DF2": -0.42, "RPBE": 0.22, "ωB97M-V on a cluster": -0.54}], "agreement": {"margin": 0.03, "all methods but RPBE and CCSD(T) on a cluster and ωB97M-V on a cluster": {"on_each_member's_sign": {"agree": 3, "disagree": 0}, "on_each_pair's_order": {"agree": 2, "disagree": 0, "too_close_to_tell": 1}}, "all methods": {"on_each_member's_sign": {"agree": 0, "disagree": 2, "too_close_to_tell": 1}, "on_each_pair's_order": {"agree": 2, "disagree": 0, "too_close_to_tell": 1}}, "HSE06-D3(BJ) against r²SCAN+rVV10": {"on_each_member's_sign": {"agree": 3, "disagree": 0}, "on_each_pair's_order": {"agree": 2, "disagree": 0, "too_close_to_tell": 1}, "mean_difference": -0.173, "mean_absolute_difference_as_percent_of_the_mean_size": 35.4, "mean_absolute_difference_in_changes_between_members_as_percent_of_their_mean_size": 80.0}, "rev-vdW-DF2 against r²SCAN+rVV10": {"on_each_member's_sign": {"agree": 3, "disagree": 0}, "on_each_pair's_order": {"agree": 2, "disagree": 0, "too_close_to_tell": 1}, "mean_difference": -0.03, "mean_absolute_difference_as_percent_of_the_mean_size": 15.6, "mean_absolute_difference_in_changes_between_members_as_percent_of_their_mean_size": 400.0}, "RPBE against r²SCAN+rVV10": {"on_each_member's_sign": {"agree": 0, "disagree": 2, "too_close_to_tell": 1}, "on_each_pair's_order": {"agree": 2, "disagree": 0, "too_close_to_tell": 1}, "mean_difference": 0.613, "mean_absolute_difference_as_percent_of_the_mean_size": 125.2, "mean_absolute_difference_in_changes_between_members_as_percent_of_their_mean_size": 300.0}}}, {"quantity": "the reaction energy, in eV", "methods_and_checks": [{"for": ["(001)-2×1 with rebonded SB steps, at two neighbouring rebonded atoms at a step's foot (bare Ge and bare Ge)", "(001)-2×1, at the two atoms of one dimer (bare Ge and bare Ge)"], "about": "Plane-wave PAW DFT on slabs in the DFT code, with no zero-point terms. A learned potential proposed the structures, r²SCAN+rVV10 converged them, and any other method is a single point on those. This sort of step missed our check against measurements. Against 3 measured activation energies of hydrides' and HCl's sticking on Si(001) and Ge(001), with zero-point terms added and the lowest of our mechanisms for each, r²SCAN+rVV10 was off by 0.33 eV on average (98% of their mean size), and too low in each. On the same structures the error was 0.26 eV (77%) in HSE06-D3(BJ), 0.21 eV (62%) in rev-vdW-DF2, 0.19 eV (57%) in RPBE. An apparent activation energy of sticking is only a rough measure of the saddle's energy from the gas. RPBE has no dispersion term, so can put a state that dispersion binds, as it does a large adsorbed molecule, far too high. The methods' agreement is therefore also counted without it."}, {"for": ["(110), at two bonded surface atoms (bare Ge and bare Ge)"], "about": "Plane-wave PAW DFT on slabs in the DFT code, with no zero-point terms. A learned potential proposed the structures, r²SCAN+rVV10 converged them, and any other method is a single point on those. This sort of step missed our check against measurements. Against 3 measured activation energies of hydrides' and HCl's sticking on Si(001) and Ge(001), with zero-point terms added and the lowest of our mechanisms for each, r²SCAN+rVV10 was off by 0.33 eV on average (98% of their mean size), and too low in each. On the same structures the error was 0.26 eV (77%) in HSE06-D3(BJ), 0.21 eV (62%) in rev-vdW-DF2, 0.19 eV (57%) in RPBE. An apparent activation energy of sticking is only a rough measure of the saddle's energy from the gas. RPBE has no dispersion term, so can put a state that dispersion binds, as it does a large adsorbed molecule, far too high. The methods' agreement is therefore also counted without it. A value “on a cluster” is a hybrid's on the slab, corrected to the named method on a cluster that is cut from it, and so isn't independent of that hybrid's."}], "members": [{"member": "(001)-2×1 with rebonded SB steps, at two neighbouring rebonded atoms at a step's foot (bare Ge and bare Ge)", "r²SCAN+rVV10": -2.36, "HSE06-D3(BJ)": -2.61, "rev-vdW-DF2": -2.24, "RPBE": -1.62}, {"member": "(001)-2×1, at the two atoms of one dimer (bare Ge and bare Ge)", "r²SCAN+rVV10": -2.24, "HSE06-D3(BJ)": -2.45, "rev-vdW-DF2": -1.95, "RPBE": -1.32, "ωB97M-V": -2.38}, {"member": "(110), at two bonded surface atoms (bare Ge and bare Ge)", "note": "Its own record lists a doubt.", "r²SCAN+rVV10": -2.09, "HSE06-D3(BJ)": -2.31, "rev-vdW-DF2": -1.77, "RPBE": -0.9}], "agreement": {"margin": 0.03, "all methods but RPBE": {"on_each_member's_sign": {"agree": 3, "disagree": 0}, "on_each_pair's_order": {"agree": 3, "disagree": 0}}, "all methods": {"on_each_member's_sign": {"agree": 3, "disagree": 0}, "on_each_pair's_order": {"agree": 3, "disagree": 0}}, "HSE06-D3(BJ) against r²SCAN+rVV10": {"on_each_member's_sign": {"agree": 3, "disagree": 0}, "on_each_pair's_order": {"agree": 3, "disagree": 0}, "mean_difference": -0.227, "mean_absolute_difference_as_percent_of_the_mean_size": 10.2, "mean_absolute_difference_in_changes_between_members_as_percent_of_their_mean_size": 14.8}, "rev-vdW-DF2 against r²SCAN+rVV10": {"on_each_member's_sign": {"agree": 3, "disagree": 0}, "on_each_pair's_order": {"agree": 3, "disagree": 0}, "mean_difference": 0.243, "mean_absolute_difference_as_percent_of_the_mean_size": 10.9, "mean_absolute_difference_in_changes_between_members_as_percent_of_their_mean_size": 74.1}, "RPBE against r²SCAN+rVV10": {"on_each_member's_sign": {"agree": 3, "disagree": 0}, "on_each_pair's_order": {"agree": 3, "disagree": 0}, "mean_difference": 0.95, "mean_absolute_difference_as_percent_of_the_mean_size": 42.6, "mean_absolute_difference_in_changes_between_members_as_percent_of_their_mean_size": 166.7}}}]}